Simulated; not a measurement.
{"formula": "DyCoGa5", "space_group": "P4/mmm", "property": "surface energy and work function", "of": {"face": "(1 0 1)", "terminations": ["Dy, with Ga at 0.67 Å beneath it as cut", "Ga, with Ga at 0.44 Å and CoGa at 1.11 Å beneath it as cut"]}, "method": {"name": "r²SCAN on a slab", "program": "our DFT code", "known_error": "In our r²SCAN tests, work functions were 0.2 eV too low on average and up to 0.7 (37 faces of 16 crystals), and five elements' mean surface energies within 21% of measurement; compounds' are untested."}, "notes": ["The slab has no spin, so any moment that Co would take up at the face is left out.", "The surface stress is rough: in our test on one face of a metal, it went from 0.8 to 1.9 N/m with the mesh and the thickness.", "The cut breaks 21.1 Ga–Ga (2.54 to 2.96 Å), 18.1 Dy–Ga (2.95 to 2.96 Å) and 6.0 Co–Ga (2.44 Å) bonds per nm², for the two new faces together.", "The slab's two sides differ, so its energy and stress are their means, and any pair of numbers is in the order of the terminations.", "The slab is bare and stoichiometric. A learned potential (PET-OMat) chose its cut and starting positions, from which r²SCAN relaxed it, with its middle held. A reconstruction may have been missed, and no other thickness was tried.", "The remaining notes are on the crystal's structure and ground state.", "Dy is calculated as trivalent, with its 4f electrons held in the core, so their moment and levels are left out. Its PAW file is pslibrary's, regenerated with an added f projector that was set by agreement with VASP."], "values": {"mean_surface_energy_J_per_m2": 1.39, "work_function_eV": [2.92, 4.53], "mean_tensile_surface_stress_averaged_over_directions_N_per_m": 1.9, "outer_atoms_move_out_from_slab_middle_A": [{"Dy": -0.1}, {"Ga": -0.02}]}, "structure": {"cell": {"a": 4.177, "c": 6.746}, "sites": [["Dy", "1a", 0, 0, 0], ["Co", "1b", 0, 0, 0.5], ["Ga", "1c", 0.5, 0.5, 0], ["Ga", "4i", 0, 0.5, 0.3117]], "relaxed_in": "r²SCAN", "starting_structure": "a calculated one from the Materials Project", "slab": {"atoms": 28, "thickness_A": 14.2, "surface_cell": {"a": 4.18, "b": 7.93, "gamma": 90.0}}}, "ground_state": {"method": "r²SCAN", "program": "our DFT code", "energy_above_hull_meV_per_atom": 0, "magnetic_order_without_4f_moments": "none"}, "notes_on_the_results": {"notes": ["Another cut of this face gives 1.39 J/m²."]}, "run_times": {"this_property": ["The learned potential PET-OMat, first guess at the structure, which DFT may not use (7 atoms): 11 s on 4 vCPUs (AMD EPYC).", "The learned potential PET-OMat, screening and relaxations of candidate slabs, 4 runs (at most 112 atoms): from 32 s (1 face) to 7.9 min (13 faces) on 16 vCPUs, summing to 12 min.", "Our DFT code, r²SCAN relaxation in a fixed cell, 5 runs (cell with vacuum): from 13 s (14 atoms, 81 k-points, 4 steps) to 1.9 min (56 atoms, 27 k-points, 6 steps) on 16 vCPUs (AMD EPYC), summing to 4.9 min.", "Our DFT code, r²SCAN single point, 4 runs: from 25 s (7 atoms, 1,690 k-points) to 54 s (7 atoms, 1,729 k-points) on 4 vCPUs (AMD EPYC), summing to 2.7 min.", "Our DFT code, r²SCAN single point, 6 runs: from 21 s (14 atoms, 1,040 k-points) to 1.9 min (56 atoms, 52 k-points, cell with vacuum) on 16 vCPUs (AMD EPYC), summing to 5.9 min.", "Together these used 6.2 vCPU-hours.", "These runs were for 5 cuts of its faces together."]}}